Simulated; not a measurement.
{"formula": "Fe2Co2Al7", "space_group": "C2/m", "property": "Bader charges", "method": {"name": "r²SCAN, with Bader's analysis of the density", "program": "our DFT code", "known_error": "In our tests on over 100 crystals, our DFT code's and VASP's mean charges of an element differed by 0.01 e in the median, and by about 0.3 e at most, in perchlorates, where our DFT code's match a calculation with all the electrons."}, "notes": ["Sites are numbered by element in the order of the structure's list, and are given only where an element's atoms differ by 0.05 e or more.", "A Bader charge is not an oxidation state: in a salt it's usually smaller, and in an alloy it also counts how the atoms share the space.", "Our own script averages the atoms' charges, and gives any maximum of the density on a bond between two like atoms of a non-metal or metalloid to those atoms.", "Electrons between the atoms, as in an electride, count as an atom's unless the density has a maximum there.", "The remaining notes are on the crystal's structure and ground state.", "r²SCAN puts the magnetic metals Cr, Fe and Co too low in energy beside many of their compounds, so one that has been made can seem unstable, most of all where that element is among its competing phases.", "r²SCAN can give a metal moments that are too large, or that the real one lacks, and can choose the wrong order."], "values": {"mean_charges_e": {"Fe": -2.97, "Co": -2.37, "Al": 1.53}, "charges_of_unlike_sites_e": {"Al1": 1.36, "Al2": 1.54, "Al3": 1.57}, "mean_basin_volumes_Å3": {"Fe": 23.8, "Co": 21.3, "Al": 7.9}}, "structure": {"cell": {"a": 6.109, "b": 7.569, "c": 6.447, "beta": 102.41}, "sites": [["Fe", "4i", 0.3866, 0, 0.6331], ["Co", "4g", 0, 0.2928, 0], ["Al", "2c", 0, 0, 0.5], ["Al", "4i", 0.1827, 0, 0.9303], ["Al", "8j", 0.2109, 0.2996, 0.6966]], "relaxed_in": "r²SCAN", "starting_structure": "a calculated one from the Alexandria database"}, "ground_state": {"method": "r²SCAN", "program": "our DFT code", "energy_above_hull_meV_per_atom": 53, "magnetic_order": "ferromagnetic"}, "run_times": {"this_property": ["Our DFT code, r²SCAN single point with Bader charges (11 atoms, 768 k-points, spin-polarised): 66 s on 16 vCPUs (AMD EPYC)."]}}